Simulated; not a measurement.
{"formula": "Nb3MnRu4", "space_group": "Pmmm", "property": "orbital make-up of the electronic states", "method": {"name": "r²SCAN, with Löwdin's projections of the states", "program": "our DFT code", "known_error": "In our tests on 61 crystals, our DFT code and VASP agreed within 0.05 eV on a centre and 1 point on a share nine times in ten, but another choice of orbitals often changes a share by 10 to 60% of itself, and typically moves a centre by 0.1 eV, or by 0.3 for an early metal's d and 0.7 for a metal's p."}, "notes": ["Our DFT code projects the states on free atoms' orbitals, made orthogonal by Löwdin's method, and our own script averages over energy, so counts and shares are approximate.", "A shell's centre is the mean energy of the middle 80% of its filled states, over all its element's atoms, and its marks are the means around their 10% and 90% points. Its count includes its share of the bonds, so a formally empty shell has one too.", "Energies are from the Fermi level, and states are counted down to −12 eV, or −17 for Nb 4d. A shell may have gaps between its marks, so its centre is a mean and needn't be a level. Weight in a distant band can pull a mark far out, and the centre too.", "Densities of states are of both spins, and are converged to about 5%, except beside narrow peaks and in dips. Those at the Fermi level are averaged over about 0.1 eV, so beside a steep edge they take in its tail.", "The rest of the states lies in shells that aren't named, such as most elements' outer s, or in no orbital, as between the atoms. Most metals' empty p shells aren't projected on, so their neighbours' counts and shares take in part of that weight.", "The remaining notes are on the crystal's structure and ground state.", "r²SCAN can give a metal moments that are too large, or that the real one lacks, and can choose the wrong order."], "structure": {"cell": {"a": 3.208, "b": 4.379, "c": 8.74}, "sites": [["Nb", "1a", 0, 0, 0], ["Nb", "2r", 0, 0.5, 0.2619], ["Mn", "1c", 0, 0, 0.5], ["Ru", "1f", 0.5, 0.5, 0], ["Ru", "1h", 0.5, 0.5, 0.5], ["Ru", "2s", 0.5, 0, 0.2465]], "relaxed_in": "r²SCAN", "starting_structure": "a calculated one from the Alexandria database"}, "values": {"filled_shells": {"Nb 4d": {"electrons_per_atom": 4.0, "centre_eV": -3.6, "lower_mark_eV": -5.4, "upper_mark_eV": -1.2}, "Mn 3d": {"electrons_per_atom": 5.5, "centre_eV": -3.11, "lower_mark_eV": -4.9, "upper_mark_eV": -1.3}, "Ru 4d": {"electrons_per_atom": 7.3, "centre_eV": -3.32, "lower_mark_eV": -5.1, "upper_mark_eV": -1.4}}, "states_at_the_fermi_level_per_eV_per_atom": 0.47, "mean_states_per_eV_per_atom_in_ranges_from_the_fermi_level": {"−1.5 to 0 eV": 0.49, "−0.3 to 0 eV": 0.38, "0 to 0.3 eV": 0.87, "0 to 1.5 eV": 1.33}, "shares_at_the_fermi_level_percent": {"Nb 4d": 45, "Ru 4d": 42, "Mn 3d": 4, "the rest": 8}, "states_at_the_fermi_level_per_eV_per_atom_of_its_element": {"Nb 4d": 0.56, "Mn 3d": 0.17, "Ru 4d": 0.4}}, "ground_state": {"method": "r²SCAN", "program": "our DFT code", "energy_above_hull_meV_per_atom": 5, "magnetic_order": "ferrimagnetic"}, "notes_on_the_results": {"notes": ["Within 1.5 eV of the Fermi level the density of states, per eV and atom and averaged over about 0.1 eV, is highest (1.65) at +0.90 eV. Within 1.5 eV of the Fermi level it is lowest (0.37) at −0.25 eV."]}, "run_times": {"this_property": ["Our DFT code, r²SCAN single point with density of states (16 atoms, 264 k-points, 1,200-point k-mesh for the density of states, spin-polarised): 2.1 min on 16 vCPUs (AMD EPYC)."]}}